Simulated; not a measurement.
{"formula": "K3VO3S", "space_group": "P2_1/m", "property": "point defect", "of": {"defect": "F on S's site"}, "method": {"name": "r²SCAN supercell at one k-point, searched from several starting structures in PBEsol, corrected for its size, and set against HSE06's band edges", "program": "VASP 6.6.1, with our DFT code for the band edges and the permittivity, and pydefect 0.10.1 for the correction"}, "notes": ["Charges from +1 to −1 were calculated, in a supercell of 64 atoms whose images lie 11.3 Å apart. There, at one mean-value k-point, away from Γ, VASP relaxed twelve defect structures with PBEsol, and then, with r²SCAN, the best at each charge that the defect held. A relaxation stops, often at its first step in the second functional, once it is predicted to gain under 4 meV more in the first or 8 meV in the second, and that gain is counted. One that runs out of steps may have up to 50 meV left. The size correction (after Kumagai and Oba) uses a static permittivity of 5.9 to 7.6 by axis.", "The remaining notes are on the crystal's structure and ground state.", "In a chromate or an alkali metal's vanadate, the gap in r²SCAN can be too wide, as four were by 15 to 23% in our tests."], "caution": "Some of these results are doubtful; see the notes after them.", "structure": {"cell": {"a": 6.595, "b": 5.872, "c": 8.77, "beta": 103.12}, "sites": [["K", "2e", 0.1865, 0.25, 0.0313], ["K", "2e", 0.2551, 0.25, 0.4996], ["K", "2e", 0.7194, 0.25, 0.223], ["V", "2e", 0.8019, 0.25, 0.709], ["O", "2e", 0.6891, 0.25, 0.5157], ["O", "4f", 0.0485, 0.5161, 0.2425], ["S", "2e", 0.5556, 0.25, 0.8475]], "relaxed_in": "r²SCAN", "starting_structure": "a calculated one from the Materials Project"}, "values": {"host_band_gap_eV": 4.34, "stable_charges": [1, 0, -1], "transition_levels": [{"charges": "+1/0", "above_valence_band_eV": 3.11, "below_conduction_band_eV": 1.23}, {"charges": "0/-1", "above_valence_band_eV": 3.96, "below_conduction_band_eV": 0.37}], "formation_energy_with_fermi_level_at_valence_band_top_eV": {"+1": -1.59, "0": 1.52, "-1": 5.48}, "formation_energy_with_fermi_level_in_mid_gap_eV": 0.58, "growth_for_these_energies": {"favours_the_defect": "most", "chemical_potentials_from_elements_at_0_K_eV": {"F": -5.24, "S": -2.56}, "in_equilibrium_with": ["solid K₃VO₄ (structure by analogy)", "solid KF from the Materials Project", "solid K₂S from the Materials Project", "solid KV₁₀O₁₅ (structure by analogy)"]}, "unpaired_electrons": {"+1": 0, "0": 1, "-1": 0}, "capture_of_a_carrier": {"charge_before": 0, "captures": "hole", "zero_phonon_line_eV": 3.11, "relaxation_energy_eV": 1.39, "mean_phonon_energy_meV": 63, "huang_rhys_factor": 22.2, "classical_barrier_to_nonradiative_capture_eV": 0.53, "emission_peak_if_radiative_eV": 1.72, "emission_width_at_300_K_eV": 0.76}}, "ground_state": {"method": "r²SCAN", "program": "our DFT code", "energy_above_hull_meV_per_atom": 0, "magnetic_order": "none"}, "notes_on_the_results": {"notes": ["Aligned by the mean electrostatic potential, HSE06's valence-band top lies 0.43 eV below r²SCAN's, and its conduction-band bottom 0.52 eV above r²SCAN's, whose gap is 3.39 eV with the supercell's settings. Unless it is said below, a deep level stays put while those edges move, so its depth changes by that edge's shift.", "At a charge of +1, it has 1 V at 1.85 Å, where S had 1 V at 2.24 Å and 2 K at 3.22 Å (of which 2 K are now 3.43 Å away), and lies 0.3 Å off the site. At a charge of 0, with one unpaired electron and 89% of the atoms' spin on one V, it has 1 V at 2.00 Å and 2 K at 2.75 to 2.81 Å, where S had 1 V at 2.24 Å and 2 K at 3.22 Å (of which 2 K are now 3.48 to 3.69 Å away), and lies 0.8 Å off the site. At a charge of −1, it has 4 K at 2.54 to 2.72 Å, where S had 1 V at 2.24 Å and 2 K at 3.22 Å (of which 1 V is now 3.54 Å away), and lies 1.1 Å off the site.", "At a charge of 0 the defect can capture a hole from the valence-band top, which frees 3.11 eV. The atoms then move, by 3.6 amu^½ Å in mass-weighted distance, and give 1.39 eV to phonons, so the emission peaks at 1.72 eV. Of that relaxation, 0.35 eV is the correction for the cell's size, mostly for the ions' polarisation beyond it. The motion and its forces are only those within the cell. By the forces that set off that motion, the phonons' mean energy is 63 meV, and so the Huang–Rhys factor is 22. That makes the band 0.70 eV wide at half its height in the cold, and 0.76 eV at 300 K. The two states' parabolas cross 0.53 eV up, which is the classical barrier to capture without light. Any error in HSE06's gap passes into these energies. Stiff modes rule the phonons' mean energy, so the Huang–Rhys factor is a lower bound. The hole is taken from its band's edge, though by this method it first traps itself in this crystal, by 0.51 eV, which would lower the zero-phonon line by as much. In our tests in GaN, this method's emission peaks were 0.15 to 0.9 eV too low.", "F₂ and O₂ are taken as no richer than at 1000 K and 1 bar, and all else is at 0 K. With the Fermi level less than 1.59 eV above the valence-band top its energy is below zero, so it would form until it had pushed the Fermi level back.", "The level (0/−1) lies inside r²SCAN's own conduction band, and would leave the gap if it moved with that edge to HSE06's. By this method, the last electron at a charge of −1 is bound hardly more deeply, if at all, than one that traps itself in the perfect crystal, which gains 0.75 eV with its self-interaction avoided. So it may belong or pass to the host, and that charge may not be stable. Only the nearest neighbours are listed, so longer bonds may be left out. In such a compound of V, HSE06's gap may be too wide as well as too narrow, and the levels' depths err with it. The edges' error also passes into the formation energies of charged states, and of those with a shallow or localised carrier."], "on_the_method": {"known_error": "Twenty donors' levels were 0.15 eV from measured ones on average, but the seven deeper than 0.1 eV were 0.4 off and the worst 1.4; formation energies were 0.5 eV off for Schottky and Frenkel pairs, nearly all in halides, and a like calculation of neutral oxygen vacancies was 0.8 eV off."}}, "run_times": {"this_property": ["Our DFT code, r²SCAN single point (16 atoms, 36 k-points): 10 s on 4 vCPUs (Intel Xeon).", "Our DFT code, HSE06 single point with band energies (16 atoms, 18 k-points, bands at 3 k-points): 74 s on 16 vCPUs (AMD EPYC).", "Our DFT code, r²SCAN single point with band energies (16 atoms, 75 k-points, bands at 4 k-points): 15 s on 4 vCPUs (Intel Xeon).", "Our DFT code, r²SCAN DFPT Γ-point phonons, permittivity and Born charges with their ground state (16 atoms, 36 k-points, further k-points of its own for the field's response): 24 s on 16 vCPUs (AMD EPYC).", "pydefect, finite-size charge corrections, 12 runs: 2 to 3 s each on 4 vCPUs (Intel Xeon), summing to 25 s.", "Its runs, timed or not, include those on the perfect crystal, and any on an element, but not those behind its hull of competing phases."]}}